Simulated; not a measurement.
{"formula": "CoSb3", "space_group": "Im-3", "property": "sound speeds, the Debye temperature, and rough estimates of the thermal conductivity", "method": {"name": "Christoffel's equation for sound, starting from the crystal as relaxed in vdW-DF3-opt2", "program": "VASP 6.6.1", "run_in": "vdW-DF3-opt2", "by_quantity": ["Debye temperature, longitudinal speed of sound, transverse speed of sound: vdW-DF3-opt2, from the elastic constants"], "in_general": "The elastic constants, from strained cells in the ground state's own method, give the speeds and the Debye temperature. Cahill's model gives the conductivity of a glass, and Slack's formula a rough one for the crystal, with no scattering calculated and the anharmonicity guessed from Poisson's ratio. In our test on 51 measured crystals, with r²SCAN's elastic constants, Slack's was typically off by a factor of 2.6, either way. The ground state's own program gives the stresses. Our own scripts fit the elastic constants to them, and apply the published formulas."}, "structure": {"cell": {"a": 9.069}, "sites": [["Co", "8c", 0.25, 0.25, 0.25], ["Sb", "24g", 0, 0.1592, 0.3332]], "relaxed_in": "vdW-DF3-opt2", "starting_structure": "a measured one from the Crystallography Open Database"}, "values": {"longitudinal_sound_speed_of_a_polycrystal_in_km/s": 4.72, "shear_sound_speed_of_a_polycrystal_in_km/s": 2.81, "Debye_mean_of_the_sound_speeds_in_km/s": 3.1, "highest_sound_speed_in_any_direction_in_km/s": 5.01, "lowest_sound_speed_in_any_direction_in_km/s": 2.59, "acoustic_impedance_of_a_polycrystal_in_MRayl": 35.6, "Debye_temperature_from_the_elastic_constants_in_K": 323, "least_lattice_thermal_conductivity_at_300_K_by_Cahill's_model_in_W/(m_K)": 0.66, "lattice_thermal_conductivity_at_300_K_by_Slack's_formula_in_W/(m_K)": 9.0}, "notes_on_the_results": {"notes": ["Sound, from the elastic constants by VASP's vdW-DF3-opt2: in a polycrystal 4.72 km/s lengthwise and 2.81 in shear, from a bulk modulus of 88.7 GPa, a shear modulus of 59.6 GPa and a density of 7.56 g/cm³. Its acoustic impedance is 35.6 MRayl.", "The three waves' speeds in km/s are 5.01, 2.59 and 2.59 along a. Over all directions they range from 2.59 to 5.01.", "Debye temperature: 323 K, from a mean speed of 3.10 km/s, which is over the single crystal's directions and weights the slowest waves most.", "Cahill's model gives 0.66 W/(m K) at 300 K for the conductivity that its lattice would have as a glass, which is roughly the least that it could have.", "Slack's formula gives 9 W/(m K) at 300 K, for 16 atoms in the primitive cell and a Grüneisen parameter of 1.39, which is only guessed from Poisson's ratio, 0.23. No scattering of phonons was calculated."]}, "run_times": {"this_calculation": ["The learned potential PET-OMat, finite-difference Hessian to precondition DFT's relaxation, 2 runs (16 atoms): 9 to 10 s each on 4 vCPUs (AMD EPYC).", "VASP, vdW-DF3-opt2 relaxation in a fixed cell for the elastic constants, 2 runs (16 atoms, 8×8×8 k-mesh, 3 steps): 44 to 67 min each on 32 vCPUs.", "Together these used 59 vCPU-hours."]}}